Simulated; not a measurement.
{"formula": "VB2", "space_group": "P6/mmm", "property": "lattice thermal conductivity", "of": {"temperature_K": 300}, "method": {"name": "the phonons' Boltzmann equation with three-phonon, four-phonon and isotope scattering but none by electrons, and wave-like tunnelling between branches, on forces from r²SCAN", "program": "The DFT code, phono3py 4.13 and FourPhonon 1.3, with our own scripts for the force constants", "known_error": "In our test on six metals, against the lattice's part in published calculations that have the electrons' scattering, three came within 15% and three were about 2 to 4 times too high, and four carbides and nitrides that we checked for their high values were 4 to 9 times too high."}, "notes": ["The conductivity is a mean over directions, for the perfect lattice as it is at 0 K, whether or not that survives to this temperature.", "The force constants were fitted to the forces in 78 randomly displaced supercells, without the long-range forces of Born charges, which need a gap.", "In r²SCAN the crystal has no gap, or one of under 0.1 eV. Heat that electrons carry, which is most of a good metal's, is left out, and so is their scattering of phonons. In our test, InAs, InSb and black phosphorus, whose calculated gaps are under 0.1 eV, came within 13% of their measured conductivities. Cu, TiC and θ-TaN came within 15% of the lattice's part in published calculations that have that scattering, but W was 4 times as high. Al was about 2 to 3.5 times as high as published even without it.", "The strongest bonds set the cubic forces' share, which says little of a loosely held atom.", "The carriers' medians are weighted by the heat that each mode carries, and that of the free path needn't be the product of the other two. These medians follow whichever modes still carry the heat, so more scattering can raise them.", "Branches are counted from the lowest at each wavevector.", "The phonons' mesh has 6,137 wavevectors, and a listed mode's share of the heat is that of all its equivalent wavevectors together. The modes nearest Γ also stand for the longer waves that the mesh misses, so their shares, and those of the lowest frequencies, depend on the mesh.", "The grains' walls are taken to scatter every phonon.", "The heat capacity and the diffusivity too are the vibrations' alone.", "The supercells' electrons are smeared by 0.2 eV, which weakens any anomaly that comes from the Fermi surface.", "Wavevectors q are in the reciprocal axes of the conventional cell."], "caution": "Some of these results are doubtful; see the notes after them.", "values": {"conductivity_W_per_m_K": 100, "conductivity_by_axis_W_per_m_K": {"a": 110, "b": 110, "c": 86}, "isotopically_pure_conductivity_W_per_m_K": 110, "conductivity_in_100_nm_grains_W_per_m_K": 33, "lattice_thermal_diffusivity_mm2_per_s": 32, "isochoric_heat_capacity_MJ_per_m3_K": 3.19, "heat_carriers": {"median_free_path_nm": 340, "median_speed_km_per_s": 6.3, "median_lifetime_ps": 47, "percent_of_heat_capacity_that_carries_half_the_heat": 1.0}, "frequency_below_which_heat_is_carried_cm-1": {"50%": 151, "90%": 270}, "percent_of_heat_by_frequency_cm-1": {"0 to 100": 19, "100 to 150": 27, "150 to 200": 32, "200 to 250": 10, "250 to 300": 7, "300 to 350": 1, "350 to 400": 0, "400 to 450": 0, "450 to 500": 0, "over 500": 5}, "percent_of_heat_by_branch": {"1": 29, "2": 27, "3": 39, "4": 0, "5": 1, "6": 1, "7 to 9": 4}, "modes_that_carry_the_most_heat": [{"branch": 3, "at": "q = (1/19, 0, 0)", "equivalent_wavevectors": 6, "frequency_cm-1": 79, "speed_km_per_s": 11, "lifetime_ps": 120, "percent_of_heat": 4.9}, {"branch": 3, "at": "q = (1/19, 1/19, 0)", "equivalent_wavevectors": 6, "frequency_cm-1": 133, "speed_km_per_s": 10, "lifetime_ps": 140, "percent_of_heat": 3.4}, {"branch": 3, "at": "q = (1/19, 1/19, 1/17)", "equivalent_wavevectors": 12, "frequency_cm-1": 145, "speed_km_per_s": 9.8, "lifetime_ps": 72, "percent_of_heat": 2.9}, {"branch": 3, "at": "q = (1/19, 0, 1/17)", "equivalent_wavevectors": 12, "frequency_cm-1": 100, "speed_km_per_s": 10, "lifetime_ps": 47, "percent_of_heat": 2.7}, {"branch": 3, "at": "q = (2/19, 0, 1/17)", "equivalent_wavevectors": 12, "frequency_cm-1": 161, "speed_km_per_s": 9.4, "lifetime_ps": 66, "percent_of_heat": 2.3}, {"branch": 3, "at": "q = (1/19, 0, 2/17)", "equivalent_wavevectors": 12, "frequency_cm-1": 145, "speed_km_per_s": 9.0, "lifetime_ps": 60, "percent_of_heat": 2.0}, {"branch": 3, "at": "q = (2/19, 0, 0)", "equivalent_wavevectors": 6, "frequency_cm-1": 151, "speed_km_per_s": 10.0, "lifetime_ps": 96, "percent_of_heat": 2.0}, {"branch": 2, "at": "q = (2/19, 1/19, 1/17)", "equivalent_wavevectors": 24, "frequency_cm-1": 134, "speed_km_per_s": 6.5, "lifetime_ps": 62, "percent_of_heat": 1.9}], "heat_capacity_weighted_anharmonic_linewidth_percent_of_frequency": 0.39, "cubic_forces_at_classical_thermal_displacements_percent_of_harmonic": 13, "four_phonon_percent_of_heat_carrying_phonons_scattering": 2, "tunnelling_percent_of_conductivity": 0}, "measured": ["Measured: thermal conductivity 42.3 W/(m K) (300 K).", "Measured: thermal conductivity 42.3 W/(m K) (AlB2 type).", "Measured: thermal conductivity 42 W/(m K) (hexagonal)."], "structure": {"cell": {"a": 2.986, "c": 3.013}, "sites": [["V", "1a", 0, 0, 0], ["B", "2d", "1/3", "2/3", 0.5]], "relaxed_in": "r²SCAN", "starting_structure": "a measured one from the Crystallography Open Database"}, "ground_state": {"method": "r²SCAN", "program": "dft", "energy_above_hull_meV_per_atom": 0, "magnetic_order": "none"}, "notes_on_the_results": {"notes": ["Its phonons live so long that scattering by electrons, which is left out, may well dominate. So the conductivity may be several times too high, and fall too fast with temperature.", "The conductivity would be 2% higher without four-phonon scattering, and 4% lower in the relaxation-time approximation.", "Our own correction for the longest sound waves, which phono3py's mesh samples poorly, gives 8% of the conductivity.", "A separate calculation of its harmonic spectrum, by frozen waves, found no imaginary mode at its own wavevectors."]}, "run_times": {"this_property": ["Drawing of randomly displaced supercells: 1 s on 4 vCPUs (Intel Xeon).", "r²SCAN single point, 72 runs: from 4 s (24 atoms, 72 k-points) to 34 s (30 atoms, 180 k-points) on 16 vCPUs, summing to 14 min.", "r²SCAN single point, 10 runs: from 18 s (18 atoms, 108 k-points) to 37 s (21 atoms, 90 k-points) on 4 vCPUs, summing to 4.3 min.", "phono3py and FourPhonon, phonon Boltzmann transport with three-phonon scattering and randomly sampled four-phonon processes, after a fit of force constants to given forces (3 atoms, 6,137 three-phonon q-points): 5.5 min on 16 vCPUs (AMD EPYC).", "Together these used 5.5 vCPU-hours."]}}